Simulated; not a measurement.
{"formula": "BaCu2Si2O7", "space_group": "Pnma", "property": "orbital make-up of the electronic states", "method": {"name": "r²SCAN+U (U = 3 eV on Cu), with Löwdin's projections of the states", "program": "our DFT code", "known_error": "In our tests on eleven compounds of Cr to Ni, VASP's U, which acts on other orbitals than our DFT code's, gave the d states 1 to 9 points more of the valence edge, in one made the lowest empty state another band's, and moved the d states' centre up by up to 0.4 eV and the anion's p down by up to 0.6 in the five where those were compared, while another choice of orbitals often changes a share by 10 to 60% of itself."}, "notes": ["Our DFT code projects the states on free atoms' orbitals, made orthogonal by Löwdin's method, and our own script averages over energy, so counts and shares are approximate.", "A shell's centre is the mean energy of the middle 80% of its filled states, over all its element's atoms, and its marks are the means around their 10% and 90% points. Its count includes its share of the bonds, so a formally empty shell has one too.", "What a shell has below the lowest energy that is counted, as in the 2s bands of N, O and F, is left out, so its count can be short.", "Energies are from the valence-band top, and states are counted down to −12 eV, or −17 for Ba 5p. A shell may have gaps between its marks, so its centre is a mean and needn't be a level. Weight in a distant band can pull a mark far out, and the centre too.", "The U lowers the filled states of the shell that it acts on and raises the empty ones, so these figures depend on its size.", "The shares of the highest filled and the lowest empty state are means over any states that are degenerate with them. Those within 0.3 eV can differ, since a flatter band nearby can outweigh that state.", "The rest of the states lies in shells that aren't named, such as most elements' outer s, or in no orbital, as between the atoms. Most metals' empty p shells aren't projected on, so their neighbours' counts and shares take in part of that weight.", "The empty d shell of Ba is projected on for the shares, and not for the counts.", "The d shell of Ba is wide enough to take in part of the neighbours' states, so its weight in the filled states can be too high.", "These states are calculated without spin–orbit coupling, which would split Ba 5p.", "The remaining notes are on the crystal's structure and ground state.", "In our tests on ten oxides and oxychlorides of divalent Cu, the gap in r²SCAN with a U missed measured ones by 0.4 eV on average, and was from 1.0 too narrow to 0.4 too wide.", "r²SCAN+U can choose the wrong magnetic order, or give one to a crystal that really has none."], "caution": "The crystal's structure or ground state is in some doubt; see the notes after the results.", "values": {"filled_shells": {"Ba 5p": {"electrons_per_atom": 5.9, "centre_eV": -10.73, "lower_mark_eV": -10.8, "upper_mark_eV": -10.0}, "Cu 3d": {"electrons_per_atom": 9.2, "centre_eV": -3.24, "lower_mark_eV": -5.4, "upper_mark_eV": -1.4}, "Si 3p": {"electrons_per_atom": 0.9, "centre_eV": -4.54, "lower_mark_eV": -6.9, "upper_mark_eV": -1.9}, "O 2p": {"electrons_per_atom": 5.2, "centre_eV": -2.95, "lower_mark_eV": -6.0, "upper_mark_eV": -0.8}}, "shares_within_0.3_eV_of_the_valence_band_top_percent": {"O 2p": 71, "Cu 3d": 23, "Ba 5d": 1, "Si 3p": 1, "the rest": 5}, "shares_within_0.3_eV_of_the_conduction_band_bottom_percent": {"Cu 3d": 65, "O 2p": 28, "Si 3p": 1, "Ba 5d": 1, "the rest": 6}, "shares_of_the_highest_filled_state_percent": {"O 2p": 71, "Cu 3d": 24, "Si 3p": 1, "the rest": 4}, "shares_of_the_lowest_empty_state_percent": {"Cu 3d": 66, "O 2p": 26, "Ba 5d": 1, "Si 3p": 1, "the rest": 6}}, "structure": {"cell": {"a": 6.864, "b": 13.175, "c": 6.922}, "sites": [["Ba", "4c", 0.012, 0.25, 0.0421], ["Cu", "8d", 0.223, 0.5039, 0.7914], ["Si", "8d", 0.001, 0.6341, 0.4748], ["O", "4c", 0.4046, 0.25, 0.9865], ["O", "8d", 0.0655, 0.1143, 0.7456], ["O", "8d", 0.1715, 0.1336, 0.3652], ["O", "8d", 0.1817, 0.5585, 0.5321]], "relaxed_in": "r²SCAN+U (U = 3 eV on Cu)", "starting_structure": "a measured one from the Crystallography Open Database"}, "ground_state": {"method": "r²SCAN+U", "program": "our DFT code", "energy_above_hull_meV_per_atom": 0, "magnetic_order": "antiferromagnetic"}, "notes_on_the_results": {"notes": ["The highest energy at which Ba 5p holds most of the states is −10.64 eV, and the next band begins 2.50 eV above that.", "The remaining notes are on the crystal's structure and ground state.", "The electrons with a U may settle in several states, and this is the lowest that a search found in this cell."]}, "run_times": {"this_property": ["Our DFT code, r²SCAN+U single point with density of states, 2 runs (48 atoms, 48 k-points, 320-point k-mesh for the density of states, spin-polarised): 14 min each on 16 vCPUs (AMD EPYC).", "Of these, the runs added for the analysis of the shells (methods run: r²SCAN+U) used 3.8 vCPU-hours.", "Of these, the runs added for the analysis of the band edges (methods run: r²SCAN+U) used 3.7 vCPU-hours.", "A calculation may also rest on runs that weren't added for it."]}}